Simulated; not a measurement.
{"formula": "ZnAl2Se4", "space_group": "P-42m", "property": "elastic stiffness", "method": {"name": "r²SCAN, from the stresses under strains of about 1% with the atoms relaxed, at 0 K", "program": "dft", "known_error": "In our tests of r²SCAN on semiconductors and insulators without moments, the bulk modulus was typically 6% from the measured one (167 crystals), and the shear modulus 4%, mostly too high (57)."}, "notes": ["The constants are the independent ones, in Voigt's notation, with x along a and y in the plane of a and b.", "The first three moduli are a polycrystal's, as Hill's means of Reuss's and Voigt's bounds, and they give the sound speeds and the Debye temperature. The hydrostatic bulk modulus is a single crystal's, in the limit of zero pressure. The minimum conductivity is Cahill's estimate of what vibrations alone would carry in the same solid fully disordered, at high temperature, and isn't the crystal's.", "An elastically stable crystal can still have unstable vibrations.", "The remaining notes are on the crystal's structure and ground state.", "The gap in r²SCAN is typically 20 to 30% too narrow, by our tests."], "caution": "The crystal's structure or ground state is in some doubt; see the notes after the results.", "structure": {"cell": {"a": 5.451, "c": 5.641}, "sites": [["Zn", "1a", 0, 0, 0], ["Al", "2f", 0.5, 0, 0.5], ["Se", "4n", 0.2644, 0.2644, 0.2441]], "relaxed_in": "r²SCAN", "starting_structure": "a calculated one from the Alexandria database"}, "values": {"bulk_modulus_GPa": 50.2, "shear_modulus_GPa": 29.3, "young_modulus_GPa": 73.7, "poisson_ratio": 0.26, "elastically_stable": true, "elastic_constants_GPa": {"C11": 75.6, "C12": 45.4, "C13": 34.8, "C33": 72.4, "C44": 37.6, "C66": 48.6}, "density_g_per_cm3": 4.31, "hydrostatic_bulk_modulus_GPa": 50.1, "bulk_modulus_bounds_GPa": [50.1, 50.4], "shear_modulus_bounds_GPa": [26.7, 32.0], "universal_anisotropy_index": 1.0, "bulk_over_shear_modulus": 1.71, "young_moduli_along_x_y_z_GPa": [44.9, 44.9, 52.4], "linear_compressibilities_along_x_y_z_per_TPa": [5.93, 5.93, 8.11], "longitudinal_sound_speed_km_per_s": 4.55, "transverse_sound_speed_km_per_s": 2.61, "mean_sound_speed_km_per_s": 2.9, "debye_temperature_K": 299, "minimum_lattice_thermal_conductivity_W_per_m_K": 0.65}, "measured": ["Measured on ZnAl2Se4 (defect chalcopyrite, I-4): bulk modulus 43.7 GPa (second-order Birch-Murnaghan fit, high-pressure X-ray diffraction).", "Measured on ZnAl2Se4 (I-4): density 4.37 g/cm³ (direct experimental density, not x-ray)."], "ground_state": {"method": "r²SCAN", "program": "dft", "energy_above_hull_meV_per_atom": 10, "magnetic_order": "none"}, "notes_on_the_results": {"notes": ["The remaining notes are on the crystal's structure and ground state.", "The crystal lies 10 meV per atom above another structure of this formula, a measured one (COD 1537366) in space group I-4."]}, "run_times": {"this_property": ["r²SCAN relaxation in a fixed cell for the elastic constants, 4 runs (7 atoms, 108 k-points, 4 steps): 23 to 35 s each on 4 vCPUs, summing to 1.9 min."]}}